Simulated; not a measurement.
{"formula": "Ra2CeTaO6", "space_group": "C2/m", "property": "refractive index and optical absorption", "method": {"name": "r²SCAN+U by independent particles, moved to HSE06's gap, without excitons, local fields, phonons or spin–orbit coupling", "program": "dft", "known_error": "We have no test on magnets, and in our tests on 54 other crystals with direct gaps over 1.2 eV, it missed the refractive index measured below the gap by 3% on average."}, "notes": ["Spin–orbit coupling, which is left out, splits a partly filled f shell, and may change the gap and this spectrum markedly.", "The onsets share the error of HSE06's gap. We have no test on such magnets, and in our tests on 44 magnetic insulators of 3d metals HSE06 missed the measured gap by 0.7 eV on average.", "Coordinates of k are in the reciprocal axes of the conventional cell.", "The remaining notes are on the crystal's structure and ground state.", "Nearly all the compounds of Ra from which the hull is built are copies of like elements' compounds, so a missing competing phase is likelier than usual.", "In our tests on UO₂, CeO₂ and CeF₃, the gap in r²SCAN+U was about 1 to 3 eV too narrow (against the measured gaps in Chen and Kaltsoyannis, J. Phys. Chem. C 126, 11426, 2022; Lukens et al., Chemical Science, 2023; and Itoh et al., Journal of Luminescence, 2009).", "r²SCAN+U can choose the wrong magnetic order, or give one to a crystal that really has none."], "caution": "Some of these results are doubtful; see the notes after them.", "values": {"refractive_index_at_long_wavelengths": 2.0, "electronic_permittivity": 4.0, "refractive_index_at_589_nm": 2.04, "birefringence_at_long_wavelengths": 0.004, "birefringence_at_589_nm": 0.004, "abbe_number": null, "onset_of_direct_absorption_at_1_per_μm_eV": 4.54, "onset_above_band_gap_eV": 2.04, "onset_of_direct_absorption_at_10_per_μm_eV": 6.38, "direct_absorption_at_589_nm_per_μm": 0, "efficiency_of_an_ideal_solar_cell_0.5_μm_thick_by_direct_absorption_percent": 2.5}, "structure": {"cell": {"a": 10.668, "b": 6.157, "c": 6.174, "beta": 125.32}, "sites": [["Ra", "4i", 0.2497, 0, 0.7492], ["Ce", "2a", 0, 0, 0], ["Ta", "2d", 0, 0.5, 0.5], ["O", "4i", 0.2709, 0, 0.2422], ["O", "8j", 0.0146, 0.2702, 0.286]], "relaxed_in": "r²SCAN+U (U = 1 eV on Ce)", "starting_structure": "a guess, made by putting other elements into another crystal's structure, with its cell estimated from like compounds, by learned potentials and a fit to DFT's volumes"}, "ground_state": {"method": "r²SCAN+U", "program": "dft", "energy_above_hull_meV_per_atom": 0, "magnetic_order": "ferromagnetic", "kind_of_order_is_decided_in_this_method": false}, "notes_on_the_results": {"notes": ["Every transition is moved up by 1.50 eV, which makes the least direct gap 2.50 eV, as in HSE06. That is also its band gap, to within 0.02 eV.", "The transition across r²SCAN+U's least direct gap, at the zone-boundary point k = (1, 0, 0), is forbidden or nearly so: its Kane energy 2|p|²/m is under 0.01 eV. No transition at that point up to 3.0 eV higher has a mean Kane energy of 1 eV.", "Direct absorption that is under 1 per μm, but can still matter in a thick piece, begins at the least direct gap of 2.50 eV.", "The polarisations' onsets lie close together: their spread, from where one reaches 1 per μm to where all do, is 0.02 eV.", "Up to 9 eV, the mean ε₂, smoothed by 0.1 eV, has peaks of 0.28 at 5.1 eV, 7.1 at 7.2 eV and 5.1 at 8.6 eV.", "The mean index rises by 0.0336 from 656 to 486 nm, for an Abbe number of 30.9, which doesn't count, since the crystal absorbs at or near those wavelengths.", "Sunlight (AM1.5G) offers 6.3 mA/cm² above the band gap of 2.49 eV, of which a film 500 nm thick on a mirror, with no reflection at its front, absorbs 1.3. With only the radiative loss of a perfect absorber with that gap, a film's efficiency would be 2.5%. That is as uncertain as the absorption near the edge.", "The shift exceeds the gap that it corrects, so the strength of the absorption near the edge is uncertain. Where that absorption is strong, the index is uncertain too, even at long wavelengths. In a magnet one shift for all transitions is crude, and those within an ion's own shell, which colour many such crystals, are missing. r²SCAN+U misplaces the f levels of Ce, so the transitions from or to them are unreliable.", "The remaining notes are on the crystal's structure and ground state.", "The magnetic order is undecided, since the lowest states are too close to rank with confidence."]}, "run_times": {"this_property": ["HSE06 single point with band energies (10 atoms, 48 k-points, bands at 7 k-points, spin-polarised): 6.2 min on 16 vCPUs (Intel Xeon).", "r²SCAN+U single point with independent-particle optics, 2 runs (10 atoms, 6×6×6 k-mesh, spin-polarised): 31 s (1 k-point for the optics, 41 empty bands) and 7.6 min (62 empty bands, k·p interpolation between the k-points) on 16 vCPUs (Intel Xeon).", "Together these used 3.8 vCPU-hours."]}}